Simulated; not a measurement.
{"formula": "ZrV2O6", "space_group": "Cm", "property": "band gap and magnetic moments under pressure", "method": {"name": "r²SCAN+U (U = 1 eV on V), from cells of slightly less and more volume with the shape and atoms relaxed, at 0 K", "program": "dft", "known_error": "In our tests of r²SCAN on nine mostly stiff crystals without moments, the gap's dE/d ln V was on average 1.0 eV from the measured one and its dE/dP 7 meV per GPa, though a soft crystal's error per GPa can be many times that, and those tests say nothing of a magnet's slopes."}, "notes": ["The remaining notes are on the crystal's structure and ground state.", "r²SCAN+U can choose the wrong magnetic order, or give one to a crystal that really has none.", "A U can give moments to a compound with one d electron that really has none, as it does the metal SrVO₃, and VO₂, whose ions really pair."], "caution": "Some of these results are doubtful; see the notes after them.", "structure": {"cell": {"a": 9.677, "b": 3.642, "c": 6.553, "beta": 118.35}, "sites": [["Zr", "2a", 0, 0, 0], ["V", "2a", 0.165, 0, 0.6087], ["V", "2a", 0.8012, 0, 0.3581], ["O", "2a", 0.0132, 0, 0.6849], ["O", "2a", 0.2367, 0, 0.3525], ["O", "2a", 0.3469, 0, 0.8836], ["O", "2a", 0.6303, 0, 0.0659], ["O", "2a", 0.7109, 0, 0.5765], ["O", "2a", 0.9512, 0, 0.278]], "relaxed_in": "r²SCAN+U (U = 1 eV on V)", "starting_structure": "a calculated one from the Alexandria database"}, "values": {"gap_slope_with_pressure_meV_per_GPa": null, "gap_slope_with_log_volume_eV": null, "least_direct_gap_slope_with_log_volume_eV": null, "log_moment_slope_with_log_volume": 0.26, "hydrostatic_bulk_modulus_GPa": 159}, "ground_state": {"method": "r²SCAN+U", "program": "dft", "energy_above_hull_meV_per_atom": 63, "band_gap_eV": 1.19, "magnetic_order": "antiferromagnetic"}, "notes_on_the_results": {"notes": ["With 2% less and more volume (steps of 0.02 in ln V), and the shape and atoms relaxed, in the same magnetic order, the pressure changes by +3.29 and −3.07 GPa, which is a bulk modulus of 159 GPa. Each 1% of volume changes a by 0.22%, b by 0.32% and c by 0.26%, and the angles too.", "The r²SCAN+U gap changes by +9 meV when squeezed and by +9 meV when stretched. Those make no single slope. The squeezed side alone gives a dE/d ln V of −0.46 eV and the stretched side 0.43, and neither counts as a result.", "The least direct gap changes by +19 meV when squeezed and by −3 meV when stretched. Those make no single slope. The squeezed side alone gives a dE/d ln V of −0.96 eV and the stretched side −0.14, and neither counts as a result.", "The integral of the spin density's size, which is 0.26 μB per atom, changes by −0.42% when squeezed and by +0.63% when stretched, so d ln m/d ln V is 0.26."]}, "run_times": {"this_property": ["r²SCAN+U relaxation in a fixed cell, 11 runs (18 atoms, 200 k-points, spin-polarised): from 62 s (2 steps) to 2.7 min (7 steps) on 16 vCPUs (AMD EPYC), summing to 23 min.", "r²SCAN+U single point with band energies, 3 runs (18 atoms, 200 k-points, bands at 79 k-points, spin-polarised): 46 to 47 s each on 16 vCPUs (AMD EPYC), summing to 2.3 min.", "Together these used 6.7 vCPU-hours."]}}